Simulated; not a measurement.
{"formula": "BaTe3O8", "space_group": "C2/c", "property": "electronic permittivity and Born charges", "method": {"name": "HSE06 perturbation theory, with the ions held, on the structure from r²SCAN", "program": "dft", "known_error": "In our tests of HSE06 on 19 crystals without moments, the electronic permittivity was typically 2% from the measured one, and at worst 35% too low."}, "notes": ["The indices and the reflectance, at normal incidence, hold well below the gap and above the vibrations, and the polarisability is by Clausius and Mossotti's relation. A single permittivity is a mean over directions, and the single index and the reflectance follow from the mean electronic permittivity. The principal indices are listed lowest first, and the birefringence is their spread.", "Tensors have x along a and y in the plane of a and b, and a Born tensor is that of the atom at its site's listed position, with a row for each direction of the field. An element's sites are numbered in the structure's order.", "The structure's stability wasn't tested in HSE06.", "The values leave out spin–orbit coupling.", "The remaining notes are on the crystal's structure and ground state.", "The gap in r²SCAN is typically 20 to 30% too narrow, by our tests."], "caution": "The crystal's structure or ground state is in some doubt; see the notes after the results.", "structure": {"cell": {"a": 13.281, "b": 6.338, "c": 10.014, "beta": 115.09}, "sites": [["Ba", "4e", 0, 0.4436, 0.25], ["Te", "4a", 0, 0, 0], ["Te", "8f", 0.2076, 0.0958, 0.8578], ["O", "8f", 0.0853, 0.1919, 0.6641], ["O", "8f", 0.0863, 0.2267, 0.1018], ["O", "8f", 0.1039, 0.0648, 0.406], ["O", "8f", 0.1943, 0.3813, 0.907]], "relaxed_in": "r²SCAN", "starting_structure": "a guess, made by putting other elements into another crystal's structure, and relaxing or resizing it with learned potentials"}, "values": {"electronic_permittivity": 3.76, "refractive_index": 1.94, "principal_refractive_indices": [1.839, 1.906, 2.064], "birefringence": 0.224, "reflectance_below_the_gap": 0.102, "electronic_polarisability_Å3_per_formula_unit": 21.8, "electronic_permittivity_tensor": [[3.76, 0, 0.25], [0, 3.38, 0], [0.25, 0, 4.13]], "born_charges_e": [{"site": "Ba", "mean": 2.83, "tensor": [[2.66, 0, 0.04], [0, 3.46, 0], [0, 0, 2.38]]}, {"site": "Te1", "mean": 5.55, "tensor": [[6.01, -0.59, -0.48], [0.93, 3.83, -1.04], [-0.02, -1.43, 6.8]]}, {"site": "Te2", "mean": 4.12, "tensor": [[3.84, 1.2, 0.91], [1.04, 3.01, 0.82], [0.72, 0.36, 5.52]]}, {"site": "O1", "mean": -2.18, "tensor": [[-1.44, 0.05, -0.64], [0.03, -1.48, -0.63], [-1.15, -0.34, -3.63]]}, {"site": "O2", "mean": -2.0, "tensor": [[-2.1, -0.35, -0.14], [-0.24, -1.88, -0.2], [-0.08, -0.17, -2.02]]}, {"site": "O3", "mean": -2.15, "tensor": [[-3.41, 0.45, 0.86], [1.09, -1.45, -0.2], [0.67, 0.01, -1.59]]}, {"site": "O4", "mean": -1.98, "tensor": [[-1.22, -0.23, -0.77], [0.32, -1.85, -0.43], [-0.14, -0.61, -2.87]]}]}, "ground_state": {"method": "r²SCAN", "program": "dft", "energy_above_hull_meV_per_atom": 17, "magnetic_order": "none"}, "notes_on_the_results": {"notes": ["The remaining notes are on the crystal's structure and ground state.", "Another structure of this formula, one built by analogy in space group P4_2/m, lies 7 meV per atom below the crystal."]}, "run_times": {"this_property": ["HSE06 single point (24 atoms, 12 k-points): 29 s on 16 vCPUs (Intel Xeon).", "HSE06 DFPT permittivity and Born charges with their ground state (24 atoms, 12 k-points, further k-points of its own for the field's response): 3.0 min on 16 vCPUs (Intel Xeon).", "Together these used 55 vCPU-minutes."]}}